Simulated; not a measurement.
{"formula": "SrPd3B", "space_group": "Pm-3m", "property": "electric field gradients and quadrupole couplings", "method": {"name": "r²SCAN", "program": "our DFT code", "known_error": "In our tests on 74 crystals, 83 quadrupole couplings of various elements lay typically 10% from the measured ones, and within 25% four times in five, though small ones can be far off."}, "notes": ["The gradients are for atoms at rest. Vzz is the tensor's principal value of largest size. A coupling is the size of eQVzz/h, for the isotope's tabulated quadrupole moment Q (Stone, IAEA, INDC(NDS)-0833, 2021).", "The gradient at Pd is what is left of large parts that cancel. In our repeats of gradients over 0.3 × 10²¹ V/m² that passed our other checks, our DFT code's and VASP's sizes differed by over a quarter at 3 of 36 sites of Pd and 12 of 55 of Pt."], "structure": {"cell": {"a": 4.359}, "sites": [["Sr", "1a", 0, 0, 0], ["Pd", "3c", 0, 0.5, 0.5], ["B", "1b", 0.5, 0.5, 0.5]], "relaxed_in": "r²SCAN", "starting_structure": "a calculated one from the Alexandria database"}, "values": {"sites": {"Sr": {"Vzz_1e21_V_per_m2": 0.0}, "Pd": {"Vzz_1e21_V_per_m2": -6.02, "asymmetry": 0.0, "Vzz_axis": "along ⟨100⟩ (towards a neighbouring B)", "isotope": "105Pd", "quadrupole_coupling_size_MHz": 96.1, "highest_NQR_line_MHz": 28.8}, "B": {"Vzz_1e21_V_per_m2": 0.0}}}, "ground_state": {"method": "r²SCAN", "program": "our DFT code", "energy_above_hull_meV_per_atom": 111, "magnetic_order": "none"}, "notes_on_the_results": {"notes": ["Among the atoms of Pd, Vzz lies along 3 different directions.", "By Löwdin's projections, Pd's d orbitals hold 9.26 electrons, and dxy + dx²−y² − (dxz + dyz)/2 − dz² is +0.28, with z along the axis of Vzz. These counts move charge from anions to cations, so they compare only between sites with like neighbours, and to about 0.03 electron. A positive imbalance makes Vzz more positive, but uneven p orbitals, which aren't counted, often outweigh it."]}, "run_times": {"this_property": ["Our DFT code, r²SCAN single point with electric field gradients, 2 runs (5 atoms): 14 s (2,916 k-points) and 19 s (4,394 k-points) on 4 vCPUs (Intel Xeon).", "Our DFT code, r²SCAN single point (5 atoms, 1,024 k-points): 13 s on 4 vCPUs (Intel Xeon).", "Together these used 3.1 vCPU-minutes."]}}